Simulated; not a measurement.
{"formula": "CoRhIr2", "space_group": "Cm", "property": "electric field gradients and quadrupole couplings", "method": {"name": "r²SCAN", "program": "dft", "known_error": "These runs use the DFT code's usual PAW data, as the ground state did."}, "notes": ["The gradients are for atoms at rest. Vzz is the tensor's principal value of largest size. A coupling is the size of eQVzz/h, for the isotope's tabulated quadrupole moment Q (Stone, IAEA, INDC(NDS)-0833, 2021). A site's number counts its element's sites in the structure's order.", "Spin–orbit coupling is left out, which can move the gradients at and beside Ir. In our tests it moved some heavy elements' by next to nothing, and Bi's in Bi₂Se₃ by over half.", "The remaining notes are on the crystal's structure and ground state.", "r²SCAN puts the magnetic metals Cr, Fe and Co too low in energy beside many of their compounds, so one that has been made can seem unstable, most of all where that element is among its competing phases.", "r²SCAN can give a metal moments that are too large, or that the real one lacks, and can choose the wrong order."], "caution": "Some of these results are doubtful; see the notes after them.", "structure": {"cell": {"a": 8.821, "b": 2.685, "c": 4.597, "beta": 100.29}, "sites": [["Co", "2a", 0, 0, 0], ["Rh", "2a", 0.2497, 0, 0.7592], ["Ir", "2a", 0.4975, 0, 0.497], ["Ir", "2a", 0.7483, 0, 0.2543]], "relaxed_in": "r²SCAN", "starting_structure": "a calculated one from the Alexandria database"}, "values": {"sites": {"Co": {"Vzz_1e21_V_per_m2": -2.86, "asymmetry": 0.02, "isotope": "59Co", "quadrupole_coupling_size_MHz": 29.0, "highest_NQR_line_MHz": 6.22}, "Rh": {"Vzz_1e21_V_per_m2": 1.13, "asymmetry": 0.79}, "Ir1": {"Vzz_1e21_V_per_m2": 7.94, "asymmetry": 0.41, "Vzz_axis": "at 31° to its shortest bond (to Ir)", "isotope": "191Ir", "quadrupole_coupling_size_MHz": 157, "highest_NQR_line_MHz": 80.5}, "Ir2": {"Vzz_1e21_V_per_m2": 1.79, "asymmetry": 0.22, "isotope": "191Ir", "quadrupole_coupling_size_MHz": 35.4, "highest_NQR_line_MHz": 17.8}}}, "ground_state": {"method": "r²SCAN", "program": "dft", "energy_above_hull_meV_per_atom": 27, "magnetic_order": "antiferromagnetic"}, "notes_on_the_results": {"notes": ["At Ir2, a coarser mesh of k-points changes the gradient by 19%.", "By Löwdin's projections in the DFT code, Ir1's d orbitals hold 7.91 electrons, and dxy + dx²−y² − (dxz + dyz)/2 − dz² is +0.13, with z along the axis of Vzz; Ir2's d orbitals hold 7.88 electrons, and dxy + dx²−y² − (dxz + dyz)/2 − dz² is −0.01, with z along the axis of Vzz. These counts move charge from anions to cations, so they compare only between sites with like neighbours, and to about 0.03 electron. A positive imbalance makes Vzz more positive, but uneven p orbitals, which aren't counted, often outweigh it.", "The gradient at Ir1 and Ir2 is less sure than the known error says.", "At Co and Rh, a coarser mesh of k-points may change the gradient by up to a quarter, or by 0.04 × 10²¹ V/m² where it is small.", "The gradients are those of the magnetic state, whose order, uneven filling of the orbitals or slight distortion can give a site a gradient or an asymmetry that the structure's symmetry forbids. Where it makes a site's atoms differ, the largest is given. Vzz runs from −1.23 to +1.79 at Ir2 and from −0.41 to +1.13 at Rh. An NQR line leaves out the hyperfine field of that order, which would split it."]}, "run_times": {"this_property": ["r²SCAN single point with electric field gradients (16 atoms, 840 k-points, spin-polarised): 4.0 min on 16 vCPUs (Intel Xeon).", "r²SCAN single point with electric field gradients on a coarser k-mesh as a check (16 atoms, 432 k-points, spin-polarised): 2.4 min on 16 vCPUs (Intel Xeon).", "r²SCAN single point (16 atoms, 1,080 k-points, spin-polarised): 7.2 min on 16 vCPUs (Intel Xeon).", "Together these used 3.6 vCPU-hours."]}}